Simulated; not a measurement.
{"formula": "NaSH", "space_group": "P2_1/m", "property": "Bader charges", "method": {"name": "r²SCAN, with Bader's analysis of the density", "program": "our DFT code", "known_error": "In our tests on over 100 crystals, our DFT code's and VASP's mean charges of an element differed by 0.01 e in the median, and by about 0.3 e at most, in perchlorates, where our DFT code's match a calculation with all the electrons."}, "notes": ["A Bader charge is not an oxidation state: in a salt it's usually smaller, and in an alloy it also counts how the atoms share the space.", "Our own script averages the atoms' charges, and gives any maximum of the density on a bond between two like atoms of a non-metal or metalloid to those atoms.", "The remaining notes are on the crystal's structure and ground state.", "The gap in r²SCAN is typically 20 to 30% too narrow, by our tests."], "structure": {"cell": {"a": 3.916, "b": 4.448, "c": 5.937, "beta": 99.85}, "sites": [["Na", "2e", 0.2374, 0.25, 0.2669], ["H", "2e", 0.5482, 0.25, 0.8965], ["S", "2e", 0.244, 0.25, 0.7513]], "relaxed_in": "r²SCAN", "starting_structure": "a calculated one from the Materials Project"}, "values": {"mean_charges_e": {"Na": 0.87, "H": -0.09, "S": -0.77}, "mean_basin_volumes_Å3": {"Na": 9.7, "H": 6.2, "S": 35.1}}, "ground_state": {"method": "r²SCAN", "program": "our DFT code", "energy_above_hull_meV_per_atom": 0, "magnetic_order": "none"}, "run_times": {"this_property": ["Our DFT code, r²SCAN single point with Bader charges (6 atoms, 400 k-points): 7 s on 4 vCPUs (AMD EPYC)."]}}